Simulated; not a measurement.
{"formula": "LaAg2GaAl", "space_group": "P4/nmm", "property": "plasma frequency and Fermi velocity", "method": {"name": "r²SCAN", "program": "The DFT code and BoltzTraP2 26.3.1", "known_error": "In our tests on 28 metals, its plasma frequencies missed the measured ones by 13% in the median and were mostly too high, most of all in the magnets Fe and FeSn, at 1.7 and 2.6 times the measured."}, "notes": ["BoltzTraP2 interpolated the bands from 1560 irreducible k-points. The sums over the Fermi surface are at 300 K, without spin–orbit coupling. The plasma frequency is Drude's, unscreened. All electrons are taken to have one mean free path λ, which isn't calculated. Correlations that make electrons heavier are left out."], "values": {"plasma_frequency_eV": 4.72, "rms_fermi_velocity_1e5_m_per_s": 5.38, "resistivity_times_mean_free_path_1e-16_ohm_m2": 12.8, "lowest_plasma_frequency_eV": 3.58, "highest_plasma_frequency_eV": 5.2, "resistivity_times_mean_free_path_along_best_axis_1e-16_ohm_m2": 10.8, "resistivity_times_mean_free_path_along_worst_axis_1e-16_ohm_m2": 20.2}, "structure": {"origin_choice": 2, "cell": {"a": 4.492, "c": 10.564}, "sites": [["La", "2c", 0.25, 0.25, 0.2572], ["Ag", "2a", 0.75, 0.25, 0], ["Ag", "2c", 0.25, 0.25, 0.6304], ["Ga", "2b", 0.75, 0.25, 0.5], ["Al", "2c", 0.25, 0.25, 0.8719]], "relaxed_in": "r²SCAN", "starting_structure": "a calculated one from the Open Quantum Materials Database"}, "ground_state": {"method": "r²SCAN", "program": "dft", "energy_above_hull_meV_per_atom": 74, "magnetic_order": "none"}, "notes_on_the_results": {"notes": ["The plasma frequency is 5.20 eV in the ab plane and 3.58 along c, with a root mean square of 4.72. On their own k-mesh, these sums have 0.63 states per eV and atom at the Fermi level.", "The resistivity times λ is 10.8 × 10⁻¹⁶ Ω m² in the ab plane and 20.2 along c, with a harmonic mean of 12.8."]}, "run_times": {"this_property": ["r²SCAN single point with band energies (10 atoms, 216 k-points, bands at 50 k-points): 18 s on 4 vCPUs (AMD EPYC).", "r²SCAN single point with band energies, 9 runs (10 atoms, 216 k-points): from 8 s (bands at 105 k-points) to 27 s (bands at 780 k-points) on 16 vCPUs (AMD EPYC), summing to 2.8 min.", "BoltzTraP2, band interpolation and Boltzmann transport, 5 runs (10 atoms, 7 bands): from 9 s (105 irreducible k-points) to 32 s (1,560 irreducible k-points) on 4 vCPUs (Intel Xeon), summing to 71 s.", "Together these used 51 vCPU-minutes."]}}